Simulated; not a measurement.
{"property": "XPS core-level shifts at a defect", "host": "4H-SiC", "formula": "SiC", "space_group": "P6_3mc", "defect": "Cl on a site of C next to Ga on a site of Si", "symbol": "Cl_C–Ga_Si(+2)", "charge": 2, "series": ["Core-level shifts of Cl in 4H-SiC", "Core-level shifts of Ga in 4H-SiC", "Core-level shifts of the host's atoms around a guest on a site of C next to Ga on a site of Si in 4H-SiC"], "method": "Every value is calculated by DFT, and not measured, in the plane-wave PAW program VASP 6.6.1. The cell has 160 sites, on a lattice from r²SCAN in our DFT code, with one mean-value k-point, a cutoff of 410 eV, a finer grid for the density than usual and the PAW files C, Cl_GW, Ga_d_GW and Si_GW. The start is the lowest state of this charge in an earlier search of many sites, shapes and spins, in r²SCAN and HSE06. Its relaxation is in the meta-GGA r²SCAN, as a closed shell. That state's bonds, charges and core levels are used to choose at most three atoms, within 5.5 Å of the defect. On that structure, r²SCAN, the screened hybrid HSE06 and the GGA PBEsol give each one's binding energy as the difference of two total energies (ΔSCF), without and with a whole core hole. Its electron leaves the cell, the valence electrons relax, and the atoms and the other core electrons are held. The hole has no spin, and there is no spin–orbit coupling. Such an energy holds a constant of the PAW file, so only its shift is given, from a reference in the same supercell. Our own code aligns each cell with the perfect one by its far atoms' core levels, and takes out the potential of a charged defect's images, as Kumagai and Oba's point charges (Phys. Rev. B 89, 195205) in the crystal's calculated static permittivity. Bader charges are from critic2, with the smooth valence density summed in the whole density's basins, so they can differ from all-electron ones. The warm-ups start from neutral atoms' density, which in a charged cell draws a harmless warning from VASP's mixer (BRMIX).", "definitions": "A positive shift is to a higher binding energy. It's that between two peaks of one sample, with one Fermi level, in the limit of few defects. A defect that moves the Fermi level also moves all the peaks together, which isn't counted. A charged defect's own potential is counted, with no screening by free carriers or by a nearby defect of the other sign. The initial-state part is from the Kohn–Sham core level in the ground state, and the screening part is the rest, which is negative where the electrons screen the hole better than at the reference. The final state is the one that an SCF with a closed shell reached, and there are no satellites, widths or intensities. Few atoms lie beside a dilute defect, so a shift doesn't show that its peak could be seen. A small v is a vacancy.", "lab_check": "This method missed its lab check, whose mark was a mean miss of 25%. On 36 shifts of a host's atom with one or two known bonds changed, r²SCAN's mean miss was 0.63 eV, or 56% of the measured shifts' mean size (59% in HSE06 and 52% in PBEsol). Of the 34 that were measured at 0.3 eV or more, it gave 33 the right sign and 1 almost no shift, but it gave the smaller shift of Si–H in silicon the wrong sign. All are lines of O, C, Si, Ge or As, so no metal's line was checked, and none was measured at a lone defect in a bulk crystal. They are of the same bond at a surface, at an interface or in a film, where its strain, screening and charge differ. Our shift was too large in 13 of the 14 where our defect was charged (mostly O–H), and too small in 15 of the 22 where it was neutral. On 6 shifts between two forms of a guest, mostly in heavily doped or implanted samples, r²SCAN's mean miss was 2.55 eV (89%), with every sign right. Most of that miss is from two shifts in SiO₂ between forms of opposite charge, which it made about 2.5 times too large.", "known_error": "In our tests in r²SCAN, a cell about twice as large moved 35 shifts at 16 charged defects by a mean 0.02 eV (1.5% of their mean size) and at most 0.08, and 12 shifts at 6 neutral ones by a mean 0.04 eV (6%) and at most 0.15, at a deep defect in silicon. A cutoff of 600 eV with harder PAW files for the light elements moved 20 shifts by a mean 0.01 eV (0.7%). Like atoms' core levels in the perfect cells differ by up to 0.04 eV, and mostly by under 0.01, so a shift of under 0.1 eV means little. Searching 61 defects again, with three times the random moves, found a lower state at 7 of their 183 stable charges (4%).", "lines": [{"line": "Cl 2p", "atom": "Cl1", "which": "the defect's own Cl", "neighbours_in_r²SCAN": "3 Si at 2.25 to 2.32 Å and 1 Ga at 2.37 Å", "Bader_charge_in_r²SCAN_e": -0.89, "against": "the line of Cl_C(+3) in the same crystal", "shift_eV": {"r²SCAN": -0.55, "HSE06": -0.54, "PBEsol": -0.52}, "agreement_between_methods": "The three methods agree on the sign. They span 0.03 eV, or 6% of their mean size.", "parts_in_r²SCAN_eV": {"initial_state": -0.6, "screening": 0.05}, "alignment_and_images_included_in_r²SCAN_eV": -0.36, "reference_sites_in_r²SCAN": [{"neighbours": "4 Si at 2.28 to 2.38 Å", "Bader_charge_e": -0.92}]}, {"line": "Ga 2p", "atom": "Ga2", "which": "the defect's own Ga", "neighbours_in_r²SCAN": "3 C at 1.93 Å and 1 Cl at 2.37 Å", "Bader_charge_in_r²SCAN_e": 1.25, "against": "the line of Ga_Si(-1) in the same crystal", "shift_eV": {"r²SCAN": 2.06, "HSE06": 2.07, "PBEsol": 1.97}, "agreement_between_methods": "The three methods agree on the sign. They span 0.10 eV, or 5% of their mean size.", "parts_in_r²SCAN_eV": {"initial_state": 2.03, "screening": 0.03}, "alignment_and_images_included_in_r²SCAN_eV": 1.05, "reference_sites_in_r²SCAN": [{"neighbours": "4 C at 2.00 to 2.01 Å", "Bader_charge_e": 1.25}]}, {"line": "C 1s", "atom": "C3", "which": "the C whose bonds the defect changes most, or one of several such, which is on or near a site of its own, 1.9 Å from the nearest part of the defect", "neighbours_in_r²SCAN": "3 Si at 1.85 to 1.87 Å and 1 Ga at 1.93 Å", "Bader_charge_in_r²SCAN_e": -2.5, "against": "the line of C on the same kind of site in the perfect crystal", "shift_eV": {"r²SCAN": 0.39, "HSE06": 0.38, "PBEsol": 0.41}, "shift_from_the_mean_line_of_all_its_sites_eV": {"r²SCAN": 0.41, "HSE06": 0.4, "PBEsol": 0.44}, "agreement_between_methods": "The three methods agree on the sign. They span 0.03 eV, or 8% of their mean size.", "parts_in_r²SCAN_eV": {"initial_state": 0.46, "screening": -0.07}, "alignment_and_images_included_in_r²SCAN_eV": 0.69, "reference_sites_in_r²SCAN": [{"share": 0.5, "neighbours": "4 Si at 1.88 to 1.90 Å", "Bader_charge_e": -2.77, "shift_from_the_mean_eV": -0.03}, {"is_this_atom's": true, "share": 0.5, "neighbours": "4 Si at 1.89 Å", "Bader_charge_e": -2.77, "shift_from_the_mean_eV": 0.03}]}], "structure_in_r²SCAN": {"shape": "One Cl lies on a 4-fold site of C, with 3 Si at 2.25 to 2.32 Å and 1 Ga at 2.37 Å. One Ga lies 0.40 Å from a 4-fold site of Si, with 3 C at 1.93 Å and 1 Cl at 2.37 Å. Those two atoms are 2.37 Å apart. The site of C that holds Cl is of kind 2 of 2, which has 4 Si at 1.89 Å in the perfect crystal. The site of Si that holds Ga is of kind 2 of 2, which has 4 C at 1.89 to 1.90 Å in the perfect crystal.", "largest_force_eV_per_Å": 0.03, "triplet_above_the_closed_shell_at_this_structure_and_k_point_eV": 2.62, "nearest_and_most_shifted_atoms": {"columns": "atom, x, y and z (Å from the defect's middle), Bader charge (e), and initial-state shift (eV; C 1s, Cl 2p, Ga 2p and Si 2p) from its own site in the perfect crystal, or for one of the defect's own atoms from its reference", "rows": ["Cl1 -0.004 -1.108 -0.420 -0.89 -0.60", "Ga2 0.004 1.108 0.420 +1.25 +2.03", "C3 1.657 1.682 -0.396 -2.50 +0.46", "C4 -1.651 1.676 -0.398 -2.50 +0.46", "C5 0.001 0.732 2.317 -2.50 +0.49", "Si6 -1.839 -2.108 0.402 +2.75 +1.69", "Si7 1.835 -2.101 0.404 +2.75 +1.66", "Si8 0.000 -1.045 -2.738 +2.76 +1.73", "Si9 -1.574 3.419 0.272 +2.77 +0.49", "Si10 1.580 3.429 0.270 +2.77 +0.47", "Si11 1.552 1.621 2.846 +2.79 +0.46", "Si12 -1.548 1.620 2.847 +2.79 +0.46", "C13 0.001 -2.858 -2.902 -2.77 +0.99", "C14 1.549 -3.731 -0.353 -2.77 +1.00", "C15 -1.553 -3.742 -0.353 -2.77 +1.02", "C16 -1.568 -0.143 -2.897 -2.77 +0.99", "C17 -3.104 -1.043 -0.355 -2.76 +1.03", "C18 3.107 -1.042 -0.350 -2.76 +1.02", "C19 -1.555 -1.949 2.199 -2.76 +1.04", "C20 1.555 -1.946 2.200 -2.76 +1.02"]}, "references": {"Cl_C(+3)": "One Cl lies on a 4-fold site of C, with 4 Si at 2.28 to 2.38 Å. The site of C that holds Cl is of kind 2 of 2, which has 4 Si at 1.89 Å in the perfect crystal.", "Ga_Si(-1)": "One Ga lies on a 4-fold site of Si, with 4 C at 2.00 to 2.01 Å. The site of Si that holds Ga is of kind 2 of 2, which has 4 C at 1.89 to 1.90 Å in the perfect crystal."}, "primitive_cell_Å": ["3.0779 0.0000 0.0000", "-1.5390 2.6655 0.0000", "0.0000 0.0000 10.0772"], "supercell_matrix": [[0, 4, 0], [2, -1, -1], [-5, -2, 0]], "nearest_image_Å": 12.3}, "run_times": ["r²SCAN relaxation in VASP, with core levels and a triplet's single point, 3 runs (160 atoms): 262 to 604 s each on 16 vCPUs (AMD EPYC).", "r²SCAN relaxation of the perfect cell in VASP, with core levels (160 atoms): 178 s on 16 vCPUs (AMD EPYC).", "r²SCAN single point in VASP, and its Bader charges in critic2, 4 runs (160 atoms): 277 to 436 s each on 16 vCPUs (AMD EPYC, Intel Xeon).", "r²SCAN single points without a core hole and with each, in VASP, from a semilocal warm-up, 4 runs (160 atoms): 252 to 933 s each on 16 vCPUs (AMD EPYC, Intel Xeon).", "HSE06 single point without a core hole, in VASP, from a semilocal warm-up, 4 runs (160 atoms): 517 to 788 s each on 16 vCPUs (AMD EPYC, Intel Xeon).", "HSE06 single point with a core hole, in VASP, from a semilocal warm-up, 7 runs (160 atoms): 405 to 744 s each on 16 vCPUs (AMD EPYC, Intel Xeon).", "PBEsol single points without a core hole and with each, in VASP, from a semilocal warm-up, 4 runs (160 atoms): 139 to 450 s each on 16 vCPUs (AMD EPYC, Intel Xeon).", "PBEsol single point without a core hole, in VASP, from a semilocal warm-up (160 atoms): 79 s on 16 vCPUs (AMD EPYC)."]}